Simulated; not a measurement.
{"formula": "C12H12CdO6", "space_group": "C222_1", "property": "surface energy and band edges", "of": {"face": "(0 2 1)", "terminations": ["H (out of CHO), with H at 0.69 Å, C (out of CdC2) at 1.03 Å, CH2 (out of CH3) at 1.45 Å, HO at 1.62 Å, C (out of CHO) at 1.93 Å, O at 2.11 Å, O at 2.32 Å, CH at 2.44 Å, H at 2.65 Å, C3H2 (out of C3H3) at 2.88 Å and C2O at 3.23 Å beneath it as cut", "H (out of C3H3), with HO (out of CHO) at 0.91 Å, H (out of CH3) at 1.45 Å, H at 1.55 Å, CdC (out of CdC2) at 1.87 Å, CH3 at 2.29 Å, HO at 2.47 Å, CO (out of CHO) at 2.76 Å and O at 2.96 Å beneath it as cut"]}, "method": {"name": "r²SCAN+rVV10 on a slab", "program": "dft"}, "notes": ["The cut isn't flat, but goes round some atoms.", "The cut breaks 1.9 Cd–O (2.32 to 2.40 Å) bonds per nm², besides 3.9 H···O (1.68 to 1.69 Å) hydrogen bonds, for the two new faces together.", "The slab's two sides differ, so its energy and stress are their means, and any pair of numbers is in the order of the terminations.", "The slab is bare and stoichiometric. A learned potential (PET-OMat) chose its cut.", "The remaining notes are on the crystal's structure and ground state.", "The gap in r²SCAN+rVV10 is typically 20 to 30% too narrow, by our tests."], "caution": "Some of these results are doubtful; see the notes after them.", "values": {"mean_surface_energy_J_per_m2": null, "ionisation_energy_eV": null, "electron_affinity_eV": null}, "structure": {"cell": {"a": 5.301, "b": 11.944, "c": 18.609}, "sites": [["Cd", "4a", 0.0508, 0, 0], ["H", "4b", 0, 0.5374, 0.25], ["H", "4b", 0, 0.951, 0.25], ["H", "8c", 0.0661, 0.2276, 0.1241], ["H", "8c", 0.0055, 0.4299, 0.5696], ["H", "8c", 0.1406, 0.3141, 0.5462], ["H", "8c", 0.1751, 0.4549, 0.3406], ["H", "8c", 0.2115, 0.1379, 0.3294], ["C", "4b", 0, 0.628, 0.25], ["C", "4b", 0, 0.8599, 0.25], ["C", "8c", 0.0377, 0.3174, 0.1242], ["C", "8c", 0.1649, 0.3147, 0.7945], ["C", "8c", 0.1684, 0.1974, 0.7948], ["C", "8c", 0.1528, 0.3644, 0.339], ["C", "8c", 0.2245, 0.3803, 0.0826], ["O", "8c", 0.1259, 0.173, 0.5418], ["O", "8c", 0.1667, 0.3948, 0.5562], ["O", "8c", 0.2416, 0.4867, 0.0877]], "relaxed_in": "r²SCAN+rVV10", "starting_structure": "a measured one from the Crystallography Open Database", "slab": {"atoms": 248, "thickness_A": 22.7, "surface_cell": {"a": 5.3, "b": 19.72, "gamma": 82.3}}}, "ground_state": {"method": "r²SCAN+rVV10", "program": "dft", "energy_above_hull_meV_per_atom": 153, "magnetic_order": "none"}, "notes_on_the_results": {"notes": ["As cut, the slab has an electric field inside, from a polar cut or from charge that passes between its sides, and it wasn't relaxed. Another termination of this face needn't have one. Such a field tilts a slab's levels, and makes its energy depend on its thickness. So its figures are unreliable, and none is given as a value.", "The remaining notes are on the crystal's structure and ground state.", "Its volume ends 6% smaller than in the measured structure from which it began. The calculation leaves out thermal and zero-point expansion."], "on_the_method": {"known_error": "None applies, since it gives no value."}}, "run_times": {"this_property": ["The learned potential PET-OMat, first guess at the structure, which DFT may not use (62 atoms): 18 s on 4 vCPUs (Intel Xeon).", "The learned potential PET-OMat, screening and relaxations of candidate slabs, 8 runs: from 7 s (at most 128 atoms) to 12 min (at most 200 atoms, 8 faces) on 16 vCPUs, summing to 48 min.", "r²SCAN+rVV10 single point, 14 runs: from 17 s (62 atoms, 20 k-points) to 13 min (248 atoms, 33 k-points, cell with vacuum) on 16 vCPUs (Intel Xeon), summing to 38 min.", "r²SCAN+rVV10 single point (310 atoms, 33 k-points, cell with vacuum): 21 min on 32 vCPUs (Intel Xeon).", "r²SCAN+rVV10 relaxation in a fixed cell, 4 runs (4 k-points, cell with vacuum): from 2.8 min (186 atoms, 17 steps) to 8.3 min (186 atoms, 24 steps) on 16 vCPUs (Intel Xeon), summing to 18 min.", "r²SCAN+rVV10 single point with band energies, 3 runs: from 14 s (62 atoms, 20 k-points, bands at 1 k-point) to 3.6 min (248 atoms, 4 k-points, bands at 13 k-points, cell with vacuum) on 16 vCPUs (Intel Xeon), summing to 4.1 min.", "HSE06 single point with band energies (62 atoms, 20 k-points, bands at 2 k-points): 45 s on 32 vCPUs (Intel Xeon).", "HSE06 single point (186 atoms, 3 k-points, cell with vacuum): 7.3 min on 16 vCPUs (Intel Xeon).", "Together these used 42 vCPU-hours.", "These runs were for 5 cuts of its faces together."]}}